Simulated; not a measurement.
{"formula": "V5CrGa2", "space_group": "I4/mmm", "property": "relaxed structure and formation energy", "method": {"name": "r²SCAN", "program": "dft", "known_error": "On magnetic metals in our tests, it missed measured formation enthalpies by 0.08 eV per atom and volumes by 2% on average. Its competing phases and elements may have used any of our builds. Put on one zero, their energies agreed within 0.13 meV per atom in nine of ten, but about one magnetic run in fifty ended in another state."}, "notes": ["A learned potential took the relaxation's first steps, and DFT finished it. No distortion of lower symmetry was looked for, except any that an order of spins or orbitals brings, so the crystal may be unstable against one.", "The hull is built from a list of measured and predicted phases of these elements, in the same method. Most of those were relaxed by a learned potential and then loosely by DFT, which in a few left the potential's cell as it was.", "In our tests the cohesive energies of 22 transition metals missed by 0.4 eV per atom on average, and a compound carries its elements' errors in proportion.", "The states at the Fermi level are averaged over about 0.1 eV.", "A label such as V1 counts that element's sites, in the structure's order.", "The formation energy is relative to bcc V, antiferromagnetic bcc Cr and α-Ga.", "r²SCAN puts the magnetic metals Cr, Fe and Co too low in energy beside many of their compounds, so one that has been made can seem unstable, most of all where that element is among its competing phases. In our tests, the formation energies of CoSb, Co₂P, Zr₂Co, HfCo₂, FeGe, FeSi and Cr₃Si lay about 0.1 to 0.2 eV per atom above measured ones, but those of Pt's alloys with Cr or Fe (CrPt₃, FePt, FePt₃ and Fe₃Pt) lay about as far below.", "r²SCAN can give a metal moments that are too large, or that the real one lacks, and can choose the wrong order."], "values": {"formation_energy_eV_per_atom": -0.172, "energy_above_hull_meV_per_atom": 74, "cohesive_energy_eV_per_atom": 4.24, "band_gap_eV": 0.0, "states_at_fermi_level_per_eV_per_atom": 0.57, "unenhanced_sommerfeld_coefficient_mJ_per_K2_per_mol_of_atoms": 1.35, "density_g_per_cm3": 6.94, "volume_Å3_per_atom": 13.35, "magnetic_order": "antiferromagnetic", "kind_of_order_is_decided_in_this_method": true, "net_moment_μB_per_formula_unit": 0.0, "dimensions_of_bonding": 3, "is_polar": false, "nearest_neighbours_Å": {"V–Cr": 2.54, "V–V": 2.54, "V–Ga": 2.65}, "neighbours": {"V1": "8 V at 2.54 Å, 2 Ga at 2.87 Å and 4 Cr at 3.05 Å", "V2": "8 V (3 at 2.54 to 2.67 and 5 at 3.05 to 3.07 Å), 2 Cr at 2.54 Å and 4 Ga at 2.65 Å", "Cr": "12 V (8 at 2.54 and 4 at 3.05 Å) and 2 Ga at 2.86 Å", "Ga": "9 V (8 at 2.65 and 1 at 2.87 Å), 1 Cr at 2.86 Å and 4 Ga at 3.05 Å"}, "lowest_mixture_of_other_formulas": [{"formula": "V3Ga", "space_group": "Fm-3m", "share_of_atoms": 0.75, "formation_energy_eV_per_atom": -0.278, "structure_is_from": "our own calculations"}, {"formula": "VGa", "space_group": "P4/mmm", "share_of_atoms": 0.125, "formation_energy_eV_per_atom": -0.301, "structure_is_by_analogy": true}, {"formula": "Cr", "share_of_atoms": 0.125}], "energy_above_that_mixture_meV_per_atom": 74}, "structure": {"cell": {"a": 4.316, "c": 11.466}, "sites": [["V", "2a", 0, 0, 0], ["V", "8g", 0, 0.5, 0.1163], ["Cr", "2b", 0, 0, 0.5], ["Ga", "4e", 0, 0, 0.2502]], "relaxed_in": "r²SCAN", "before_relaxation": {"source": "a calculated one from the Alexandria database", "space_group": "I4/mmm", "cell": {"a": 4.337, "c": 11.455}, "sites": [["V", "2a", 0, 0, 0], ["V", "8g", 0, 0.5, 0.1162], ["Cr", "2b", 0, 0, 0.5], ["Ga", "4e", 0, 0, 0.2503]]}}, "notes_on_the_results": {"notes": ["Another structure of this formula, one from OQMD in space group P-4m2, lies 31 meV per atom below the crystal. That structure has a formation energy of −0.203 eV per atom and 13.6 Å³ per atom, and is listed with 8 atoms in its primitive cell. On its own mesh of k-points, that structure's gap is zero in r²SCAN."]}, "run_times": {"relaxation_and_ground_state": ["The learned potential PET-OMat, first guess at the structure, which DFT may not use (8 atoms): 14 s on 4 vCPUs (AMD EPYC).", "r²SCAN single point, 2 runs (8 atoms, spin-polarised): 38 s (100 k-points) and 2.1 min (256 k-points, light settings) on 4 vCPUs (Intel Xeon).", "r²SCAN relaxation, 4 runs (8 atoms, spin-polarised): from 18 s (400 k-points, 5 steps) to 31 s (288 k-points, 11 steps) on 16 vCPUs (Intel Xeon), summing to 89 s.", "r²SCAN single point, 25 runs: from 10 s (8 atoms, 288 k-points, light settings) to 55 s (8 atoms, 864 k-points, spin-polarised) on 4 vCPUs (Intel Xeon), summing to 12 min.", "r²SCAN single point, 10 runs (16 atoms, spin-polarised, light settings): from 11 s to 22 s (both of those: 144 k-points) on 16 vCPUs (Intel Xeon), summing to 2.5 min.", "r²SCAN single point with band energies (8 atoms, 864 k-points, bands at 184 k-points, spin-polarised): 23 s on 16 vCPUs (Intel Xeon).", "Together these used 2.2 vCPU-hours."]}}